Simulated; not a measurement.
{"series": "Ions by the loss of Br from SiBr2X2, in the gas", "what_changes": "the ligand X", "about": "These values are gathered from the members' own records, and the series may have further members that aren't given here. A pair of members is compared in the methods that have both. The methods disagree on it if two put it in opposite orders, each by more than any stated margin, and it's otherwise too close to tell if one is within that margin. Signs are counted likewise. A percentage is null where the mean size is within the margin. Agreement between methods doesn't show that they're right.", "quantities": [{"quantity": "the threshold at 0 K of dissociative attachment, with the electron on what is lost, in eV", "methods_and_checks": ["A threshold is the least energy that an electron has to bring for the parts at rest, with no barrier or resonance calculated, and a negative one means that the step gives out energy. Single points in PySCF, in a triple-zeta basis with diffuse functions (quadruple zeta for CCSD(T)), on ωB97X-D3(BJ) structures, with a shared spin–orbit shift and, unless the value is vertical, zero-point energy. A member may never have been made. Each ion has the lowest form that any start reached. Other isomers weren't searched for, and may lie lower. Thresholds of attachment aren't checked against measurements."], "members": [{"member": "e⁻ + SiH2Br2 → SiH2Br + Br⁻ (X = H)", "ωB97M-V": 0.68, "PBE0-D3(BJ)": 0.6, "r²SCAN-D4": 0.52, "B2GP-PLYP-D3(BJ)": 0.65, "CCSD(T)": 0.64}, {"member": "e⁻ + SiMe2Br2 → SiMe2Br + Br⁻ (X = Me)", "ωB97M-V": 0.93, "PBE0-D3(BJ)": 0.81, "r²SCAN-D4": 0.74, "B2GP-PLYP-D3(BJ)": 0.87, "CCSD(T)": 0.87}, {"member": "e⁻ + SiF2Br2 → SiF2Br + Br⁻ (X = F)", "ωB97M-V": 0.85, "PBE0-D3(BJ)": 0.74, "r²SCAN-D4": 0.68, "B2GP-PLYP-D3(BJ)": 0.79, "CCSD(T)": 0.83}, {"member": "e⁻ + SiCl2Br2 → SiCl2Br + Br⁻ (X = Cl)", "ωB97M-V": 0.62, "PBE0-D3(BJ)": 0.52, "r²SCAN-D4": 0.43, "B2GP-PLYP-D3(BJ)": 0.58, "CCSD(T)": 0.59}, {"member": "e⁻ + SiBr2I2 → SiBrI2 + Br⁻ (X = I)", "ωB97M-V": 0.4, "PBE0-D3(BJ)": 0.3, "r²SCAN-D4": 0.19, "B2GP-PLYP-D3(BJ)": 0.35, "CCSD(T)": 0.34}], "agreement": {"margin": 0.05, "all methods": {"on_each_member's_sign": {"agree": 5, "disagree": 0}, "on_each_pair's_order": {"agree": 8, "disagree": 0, "too_close_to_tell": 2}}, "PBE0-D3(BJ) against ωB97M-V": {"on_each_member's_sign": {"agree": 5, "disagree": 0}, "on_each_pair's_order": {"agree": 10, "disagree": 0}, "mean_difference": -0.102, "mean_absolute_difference_as_percent_of_the_mean_size": 14.7, "mean_absolute_difference_in_changes_between_members_as_percent_of_their_mean_size": 7.0}, "r²SCAN-D4 against ωB97M-V": {"on_each_member's_sign": {"agree": 5, "disagree": 0}, "on_each_pair's_order": {"agree": 10, "disagree": 0}, "mean_difference": -0.184, "mean_absolute_difference_as_percent_of_the_mean_size": 26.4, "mean_absolute_difference_in_changes_between_members_as_percent_of_their_mean_size": 9.3}, "B2GP-PLYP-D3(BJ) against ωB97M-V": {"on_each_member's_sign": {"agree": 5, "disagree": 0}, "on_each_pair's_order": {"agree": 10, "disagree": 0}, "mean_difference": -0.048, "mean_absolute_difference_as_percent_of_the_mean_size": 6.9, "mean_absolute_difference_in_changes_between_members_as_percent_of_their_mean_size": 6.2}, "CCSD(T) against ωB97M-V": {"on_each_member's_sign": {"agree": 5, "disagree": 0}, "on_each_pair's_order": {"agree": 8, "disagree": 0, "too_close_to_tell": 2}, "mean_difference": -0.042, "mean_absolute_difference_as_percent_of_the_mean_size": 6.0, "mean_absolute_difference_in_changes_between_members_as_percent_of_their_mean_size": 8.5}}}, {"quantity": "the threshold at 0 K of dissociative ionisation, in eV", "methods_and_checks": ["A threshold is the least energy that an electron has to bring for the parts at rest, with no barrier or resonance calculated, and a negative one means that the step gives out energy. Single points in PySCF, in a triple-zeta basis with diffuse functions (quadruple zeta for CCSD(T)), on ωB97X-D3(BJ) structures, with a shared spin–orbit shift and, unless the value is vertical, zero-point energy. A member may never have been made. Each ion has the lowest form that any start reached. Other isomers weren't searched for, and may lie lower. The check that follows covers only the members that are marked as within it. On 16 measured thresholds of dissociative ionisation (of halomethanes, three hydrides and three carbonyls), ωB97M-V is off by a mean of 0.25 eV (2.1%), which passes the limit of 3% that was set beforehand, as do its trends."], "members": [{"member": "e⁻ + SiH2Br2 → SiH2Br⁺ + Br + 2 e⁻ (X = H)", "ωB97M-V": 11.6, "PBE0-D3(BJ)": 11.75, "r²SCAN-D4": 11.8, "B2GP-PLYP-D3(BJ)": 11.61, "CCSD(T)": 11.67}, {"member": "e⁻ + SiMe2Br2 → SiMe2Br⁺ + Br + 2 e⁻ (X = Me)", "ωB97M-V": 10.72, "PBE0-D3(BJ)": 10.8, "r²SCAN-D4": 10.84, "B2GP-PLYP-D3(BJ)": 10.75, "CCSD(T)": 10.84}, {"member": "e⁻ + SiF2Br2 → SiF2Br⁺ + Br + 2 e⁻ (X = F)", "ωB97M-V": 12.38, "PBE0-D3(BJ)": 12.5, "r²SCAN-D4": 12.53, "B2GP-PLYP-D3(BJ)": 12.39, "CCSD(T)": 12.44}, {"member": "e⁻ + SiCl2Br2 → SiCl2Br⁺ + Br + 2 e⁻ (X = Cl)", "ωB97M-V": 11.53, "PBE0-D3(BJ)": 11.63, "r²SCAN-D4": 11.64, "B2GP-PLYP-D3(BJ)": 11.55, "CCSD(T)": 11.59}, {"member": "e⁻ + SiBr2I2 → SiBrI2⁺ + Br + 2 e⁻ (X = I)", "ωB97M-V": 10.94, "PBE0-D3(BJ)": 10.97, "r²SCAN-D4": 10.95, "B2GP-PLYP-D3(BJ)": 10.87, "CCSD(T)": 10.92}], "agreement": {"margin": 0.05, "all methods": {"on_each_member's_sign": {"agree": 5, "disagree": 0}, "on_each_pair's_order": {"agree": 10, "disagree": 0}}, "PBE0-D3(BJ) against ωB97M-V": {"on_each_member's_sign": {"agree": 5, "disagree": 0}, "on_each_pair's_order": {"agree": 10, "disagree": 0}, "mean_difference": 0.096, "mean_absolute_difference_as_percent_of_the_mean_size": 0.8, "mean_absolute_difference_in_changes_between_members_as_percent_of_their_mean_size": 7.0}, "r²SCAN-D4 against ωB97M-V": {"on_each_member's_sign": {"agree": 5, "disagree": 0}, "on_each_pair's_order": {"agree": 10, "disagree": 0}, "mean_difference": 0.118, "mean_absolute_difference_as_percent_of_the_mean_size": 1.0, "mean_absolute_difference_in_changes_between_members_as_percent_of_their_mean_size": 10.6}, "B2GP-PLYP-D3(BJ) against ωB97M-V": {"on_each_member's_sign": {"agree": 5, "disagree": 0}, "on_each_pair's_order": {"agree": 10, "disagree": 0}, "mean_difference": 0.0, "mean_absolute_difference_as_percent_of_the_mean_size": 0.2, "mean_absolute_difference_in_changes_between_members_as_percent_of_their_mean_size": 5.3}, "CCSD(T) against ωB97M-V": {"on_each_member's_sign": {"agree": 5, "disagree": 0}, "on_each_pair's_order": {"agree": 10, "disagree": 0}, "mean_difference": 0.058, "mean_absolute_difference_as_percent_of_the_mean_size": 0.6, "mean_absolute_difference_in_changes_between_members_as_percent_of_their_mean_size": 7.3}}}, {"quantity": "the threshold at 0 K of dissociative attachment, with the electron on what remains, in eV", "methods_and_checks": ["A threshold is the least energy that an electron has to bring for the parts at rest, with no barrier or resonance calculated, and a negative one means that the step gives out energy. Single points in PySCF, in a triple-zeta basis with diffuse functions (quadruple zeta for CCSD(T)), on ωB97X-D3(BJ) structures, with a shared spin–orbit shift and, unless the value is vertical, zero-point energy. A member may never have been made. Each ion has the lowest form that any start reached. Other isomers weren't searched for, and may lie lower. Thresholds of attachment aren't checked against measurements."], "members": [{"member": "e⁻ + SiH2Br2 → SiH2Br⁻ + Br (X = H)", "ωB97M-V": 1.84, "PBE0-D3(BJ)": 1.97, "r²SCAN-D4": 2.02, "B2GP-PLYP-D3(BJ)": 1.99, "CCSD(T)": 1.89}, {"member": "e⁻ + SiMe2Br2 → SiMe2Br⁻ + Br (X = Me)", "ωB97M-V": 2.43, "PBE0-D3(BJ)": 2.57, "r²SCAN-D4": 2.62, "B2GP-PLYP-D3(BJ)": 2.53, "CCSD(T)": 2.42}, {"member": "e⁻ + SiF2Br2 → SiF2Br⁻ + Br (X = F)", "ωB97M-V": 1.2, "PBE0-D3(BJ)": 1.36, "r²SCAN-D4": 1.48, "B2GP-PLYP-D3(BJ)": 1.35, "CCSD(T)": 1.33}, {"member": "e⁻ + SiCl2Br2 → SiCl2Br⁻ + Br (X = Cl)", "ωB97M-V": 0.76, "PBE0-D3(BJ)": 0.91, "r²SCAN-D4": 0.99, "B2GP-PLYP-D3(BJ)": 0.89, "CCSD(T)": 0.86}, {"member": "e⁻ + SiBr2I2 → SiBrI2⁻ + Br (X = I)", "ωB97M-V": 0.31, "PBE0-D3(BJ)": 0.48, "r²SCAN-D4": 0.52, "B2GP-PLYP-D3(BJ)": 0.46, "CCSD(T)": 0.39}], "agreement": {"margin": 0.05, "all methods": {"on_each_member's_sign": {"agree": 5, "disagree": 0}, "on_each_pair's_order": {"agree": 10, "disagree": 0}}, "PBE0-D3(BJ) against ωB97M-V": {"on_each_member's_sign": {"agree": 5, "disagree": 0}, "on_each_pair's_order": {"agree": 10, "disagree": 0}, "mean_difference": 0.15, "mean_absolute_difference_as_percent_of_the_mean_size": 11.5, "mean_absolute_difference_in_changes_between_members_as_percent_of_their_mean_size": 1.9}, "r²SCAN-D4 against ωB97M-V": {"on_each_member's_sign": {"agree": 5, "disagree": 0}, "on_each_pair's_order": {"agree": 10, "disagree": 0}, "mean_difference": 0.218, "mean_absolute_difference_as_percent_of_the_mean_size": 16.7, "mean_absolute_difference_in_changes_between_members_as_percent_of_their_mean_size": 4.5}, "B2GP-PLYP-D3(BJ) against ωB97M-V": {"on_each_member's_sign": {"agree": 5, "disagree": 0}, "on_each_pair's_order": {"agree": 10, "disagree": 0}, "mean_difference": 0.136, "mean_absolute_difference_as_percent_of_the_mean_size": 10.4, "mean_absolute_difference_in_changes_between_members_as_percent_of_their_mean_size": 2.3}, "CCSD(T) against ωB97M-V": {"on_each_member's_sign": {"agree": 5, "disagree": 0}, "on_each_pair's_order": {"agree": 10, "disagree": 0}, "mean_difference": 0.07, "mean_absolute_difference_as_percent_of_the_mean_size": 5.7, "mean_absolute_difference_in_changes_between_members_as_percent_of_their_mean_size": 6.2}}}]}